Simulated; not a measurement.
{"formula": "La5NiPb3", "space_group": "P6_3/mcm", "property": "surface energy and work function", "of": {"face": "(1 0 -1 0)", "termination": "Pb, with La at 0.57 Å beneath it as cut"}, "method": {"name": "r²SCAN on a slab", "program": "dft", "known_error": "In our r²SCAN tests on four faces of Fe and Ni, work functions were 0.25 to 1.0 eV too low, and Fe's mean surface energy matched measurement; other magnets' are untested."}, "notes": ["The slab was started in the crystal's magnetic order, and no other was tried at the face.", "The surface stress is rough: in our test on one face of a metal, it went from 0.8 to 1.9 N/m with the mesh and the thickness.", "The cut breaks 17.2 La–Pb (3.45 to 3.47 Å) and 11.5 La–La (4.17 Å) bonds per nm², for the two new faces together.", "The slab is bare and stoichiometric. A learned potential (PET-OMat) chose its cut and starting positions, from which r²SCAN relaxed it. A reconstruction may have been missed, and no other thickness was tried.", "The values leave out spin–orbit coupling."], "caution": "The crystal's structure or ground state is in some doubt; see the notes after the results.", "structure": {"cell": {"a": 9.609, "c": 7.253}, "sites": [["La", "4d", "1/3", "2/3", 0], ["La", "6g", 0.2369, 0, 0.25], ["Ni", "2b", 0, 0, 0], ["Pb", "6g", 0.5981, 0, 0.25]], "relaxed_in": "r²SCAN", "starting_structure": "a calculated one from the Materials Project", "slab": {"atoms": 36, "thickness_A": 16.6, "surface_cell": {"a": 7.25, "b": 9.61, "gamma": 90.0}}}, "values": {"surface_energy_J_per_m2": 0.81, "work_function_eV": 3.77, "tensile_surface_stress_averaged_over_directions_N_per_m": 0.8, "outer_atoms_move_out_from_slab_middle_A": {"Pb": -0.26}}, "ground_state": {"method": "r²SCAN", "program": "dft", "energy_above_hull_meV_per_atom": 42, "magnetic_order": "ferromagnetic", "kind_of_order_is_decided_in_this_method": false}, "notes_on_the_results": {"notes": ["The remaining notes are on the crystal's structure and ground state.", "The magnetic order is undecided, since the lowest states are too close to rank with confidence. DFT often gives a metal weak moments that the real one lacks, so this one's may not be real."]}, "run_times": {"this_property": ["The learned potential PET-OMat, first guess at the structure, which DFT may not use (18 atoms): 9 s on 4 vCPUs (Intel Xeon).", "The learned potential PET-OMat, screening and relaxations of candidate slabs, 3 runs (at most 96 atoms): from 1.9 min (1 face) to 7.0 min (12 faces) on 16 vCPUs (AMD EPYC), summing to 11 min.", "r²SCAN relaxation in a fixed cell, 4 runs (spin-polarised, cell with vacuum): from 1.8 min (36 atoms, 20 k-points, 6 steps) to 13 min (72 atoms, 9 k-points, 11 steps) on 16 vCPUs, summing to 22 min.", "r²SCAN relaxation in a fixed cell (72 atoms, 12 k-points, spin-polarised, cell with vacuum, 11 steps): 10 min on 32 vCPUs (AMD EPYC).", "r²SCAN single point, 9 runs (spin-polarised): from 1.8 min (18 atoms, 324 k-points) to 19 min (72 atoms, 24 k-points, cell with vacuum) on 16 vCPUs, summing to 58 min.", "Together these used 30 vCPU-hours.", "These runs were for 5 cuts of its faces together."]}}